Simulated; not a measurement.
{"formula": "Sb", "space_group": "R-3m", "property": "dilute substitutional solute", "of": {"solute": "Ba"}, "method": {"name": "r²SCAN+rVV10 supercell, relaxed in a fixed cell and corrected for its strain", "program": "dft", "known_error": "In pure non-magnetic metals, plain r²SCAN missed 22 measured heats of solution by 0.13 eV on average and up to 0.5, 32 changes of volume by 0.6 Å³ and up to 3.8, with transition metals' the worst, and 18 bindings with a vacancy by 0.07 eV and up to 0.2, and all three heats at saturation were 0.3 to 0.7 eV too high."}, "notes": ["One atom of Ba took the place of one of Sb in a supercell of 50 atoms that repeats every 11.3 Å, and the atoms were relaxed in the fixed cell.", "No site between the atoms was calculated. Each relaxation kept its starting symmetry, so a lower form with less would have been missed. Zero-point motion and the entropy of vibrations are left out.", "The values leave out spin–orbit coupling."], "values": {"replaces": "Sb", "heat_of_solution_from_its_element_eV": -1.11, "heat_of_solution_at_saturation_eV": 1.67, "change_of_volume_Å3_per_solute_atom": 11.9}, "structure": {"cell": {"a": 4.327, "c": 11.343}, "sites": [["Sb", "6c", 0, 0, 0.2332]], "relaxed_in": "r²SCAN+rVV10", "starting_structure": "a measured one from the Crystallography Open Database"}, "ground_state": {"method": "r²SCAN+rVV10", "program": "dft", "energy_above_hull_meV_per_atom": 0, "magnetic_order": "none"}, "notes_on_the_results": {"notes": ["Its heat of solution is −1.11 eV, counted from bcc Ba (space group Im-3m), so dissolving it gives off heat. At saturation the heat is 1.67 eV, with a chemical potential, counted from the element at 0 K, of −2.78 eV for Ba, in equilibrium with solid BaSb₃ from the Materials Project. The higher that is, the less dissolves.", "Relaxing moves the nearest atoms: 6 Sb by 0.21 Å outwards on average. By the cell's stress and the host's bulk modulus, each atom of Ba would swell the crystal by 11.9 Å³, or 39% of a mean atom's volume. For the fixed cell's strain, 0.01 eV has been taken off its energy there. No moment was put on the solute."]}, "run_times": {"this_property": ["Choice of a supercell: 4 s on 16 vCPUs (Intel Xeon).", "r²SCAN+rVV10 single point, 3 runs (2 atoms, 3,125 k-points): 6 to 8 s each on 4 vCPUs (Intel Xeon), summing to 21 s.", "r²SCAN+rVV10 single point (50 atoms, 5×5×5 k-mesh): 1.7 min on 16 vCPUs (AMD EPYC).", "r²SCAN+rVV10 relaxation in a fixed cell, 2 runs (50 atoms, 3×3×3 k-mesh): 69 s (7 steps) and 90 s (6 steps) on 16 vCPUs (AMD EPYC).", "Together these used 72 vCPU-minutes.", "Its runs, timed or not, include those on the perfect crystal, but not any shared ones behind its elements' energies and its competing phases."]}}